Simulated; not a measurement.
{"case": "Ga in place of Si at the interface of Er₃Si₅(11-21) on Si(001)", "method": "The results below are calculated by density functional theory, and not measured. Each follows the name of its functional. The learned potential PET-MAD relaxed 275 starting structures. From its lowest and displacements of the best, r²SCAN in our DFT code (PAW, 500 eV, Gaussian smearing of 0.1 eV) relaxed 26 to 0.02 eV/Å on a shifted 3×3 k-mesh, and gave the listed sites' values on 6×6. The slab has a dipole correction. Its two ends are held, at the distance that PET-MAD's relaxation or else the clean cell gave, unless r²SCAN's stress across it was over 0.3 GPa and so reset that. HSE06, also in our DFT code, ran on the whole cell at r²SCAN's structures. Its value is its difference from r²SCAN on 2×2, added to r²SCAN's. Band edges are the bulk crystal's in the same functional, placed in the cell by the potential at its atoms. For the lower density, only each region's lowest site, and any undistorted rival of a distorted one, were relaxed again by r²SCAN in a wider cell, with spin where they had it and values on 2×2. The meshes leave a change of under about 0.03 eV between the densities unresolved. Er is trivalent, with its 4f shell in the core, and PET-MAD was given Y in its place. A site has spin only where a moment is given. Nothing has spin–orbit coupling.", "check_against_measurements": "This method failed its check against measurements: r²SCAN missed 14 segregation and partition energies at silicides and germanides by 0.46 eV (root mean square), against 0.28 eV for guessing zero, though nearly all of those rest on one study each and about half weren't at equilibrium. Its shifts at the lowest site missed 22 measured changes in the effective barrier, mostly at unknown densities of dopant, by 0.26 eV, against 0.29 eV for guessing no change, and had the right sign for only 11 of the 15 that were 0.1 eV or more. No measurement tested the segregation energy from the semiconductor's interior, which site is lowest, the barriers themselves, or any value in HSE06 or at the lower density.", "numerical_checks": "In 24 cases at contacts, r²SCAN single points in VASP came within 0.08 eV of our DFT code's for one segregation energy each and any shift, and a finer k-mesh moved those by up to 0.04 eV. A longer search found no lower site for that energy but for a form of Se in Si that only a dense sheet can take. A slab thinner by a fifth moved four dopants' energies at one contact by up to 0.07 eV from the semiconductor's interior and 0.13 eV from the metal's.", "limits": "This is one ordered interface at 0 K, with one dopant atom in each cell. It has no steps, dislocations, vacancies, clusters or second phases, which can dominate a real sample, and nothing tests whether so much of the dopant would dissolve.", "interface": "Calculated figures here are r²SCAN's, unless another method is named. Er₃Si₅ (AlB₂ type with ordered vacancies, space group P-62m, with a = 6.52 and c = 4.12 Å before straining) is laid with its (11-21) face on Si(001), and its [−1 1 0 0] direction along the semiconductor's [0 1 0]. The semiconductor has r²SCAN's own lattice, and the contact is strained to fit it, by −3.7% along that direction and +3.6% across it. This orientation was picked because it fits a small cell, and needn't be the one in which a real film grows. The Si ends in a plane of 4 Si, with 1 bond between those atoms. The next plane has 2 Si, and the one over it 1 Si. At the interface, 1 Si lies off the contact's own sites, and is counted with it. The bonds from the semiconductor to the contact, up to 1.2 times the sum of the covalent radii, are 5 Si–Si of 2.31 to 2.43 Å and 4 Si–Er of 3.00 to 3.33 Å. The contact lacks 1 Si, whose site 2.0 Å over the boundary is empty. The slab has 29 Å of the semiconductor under 15 Å of the contact. The contact's far face is held on the strained crystal's sites, and is bare. Hydrogen closes every bond of the semiconductor's far face. The learned potential PET-MAD searched over where each crystal ends and how the two lie, with single atoms of Er and Si added or removed, and r²SCAN relaxed 10 of its lowest structures. The lowest of those was taken. Short anneals with that potential then found no lower arrangement of the same atoms, and in r²SCAN another is only 0.18 eV higher. Er has its 4f shell in the core, and in that search the learned potential treated it as yttrium. The search may have missed a lower structure, and kept only abrupt ones, so any mixing or further reaction of the two crystals is left out. The structure wasn't compared with a measured one.", "definitions": "The segregation energy is that of the cell with Ga on the lowest site found at the interface, less that with it on the lowest found in one side's interior, both in place of Si. It is negative where the dopant prefers the interface, which reaches from about 3.6 Å under the boundary to 3.4 Å over it. The boundary is the height at which Si, below, meets Er₃Si₅. The energies in sites count from that lowest site at the interface. Every cell is neutral and has one dopant, so in an interior too the dopants form a sheet. Its carriers can pass to the other side, 1 to 2 nm away, so that reference isn't a bulk crystal's at a set Fermi level. The shift is the doped cell's barrier for electrons less the clean cell's, from the electrostatic potential at the deep atoms of each side, so that it includes any band bending in the first 1 to 2 nm. The barrier for holes changes by as much the other way. A barrier lies between the Fermi level and a band edge of bulk Si, and is negative where the Fermi level is in that band. Ga was also tried in place of Er or as an interstitial, with DFT only where the potential put that near the lowest. Sites that replace different atoms are compared at the chemical potentials that the crystals Si and Er₃Si₅ set.", "warnings": ["HSE06 had a coarse k-mesh here, on which other contacts' shifts were up to about 0.1 eV off.", "Some of these results are doubtful; see the notes after them."], "dopant_density_in_1e14_per_cm2": 1.69, "segregation_energy_eV": {"from the interior of Si": {"r2SCAN": -1.03, "HSE06": -1.36}, "from the interior of Er₃Si₅": {"r2SCAN": -0.09, "HSE06": -0.18}}, "electron_barrier_shift_eV": {"r2SCAN": -0.03, "HSE06": -0.06}, "lowest_site_at_the_interface": {"relaxed_in": "r2SCAN", "place": "the third atomic layer of Er₃Si₅", "sort": "in place of Si", "height_over_the_boundary_A": 2.1, "neighbours": "3 Si at 2.47 to 2.86 Å and 4 Er at 2.97 to 3.50 Å", "replaces_atom": 103}, "partition_energy_eV": {"inside Er₃Si₅ less inside Si": {"r2SCAN": -0.94, "HSE06": -1.18}}, "barriers_eV": {"r2SCAN": {"clean": {"for electrons": 0.58, "for holes": 0.2}, "doped": {"for electrons": 0.55, "for holes": 0.23}}, "HSE06": {"clean": {"for electrons": 0.77, "for holes": 0.38}, "doped": {"for electrons": 0.71, "for holes": 0.44}}}, "at_a_lower_density_in_r2SCAN": {"dopant_density_in_1e14_per_cm2": 0.42, "segregation_energy_eV": {"from the interior of Si": -1.0, "from the interior of Er₃Si₅": -0.07}, "electron_barrier_shift_eV": -0.01, "neighbours_at_the_interface": "3 Si at 2.47 to 2.91 Å and 4 Er at 2.97 to 3.52 Å"}, "over_all_sorts_of_site_in_r2SCAN": {"lowest_sort": {"at the interface": "as an interstitial", "inside Si": "in place of Si", "inside Er₃Si₅": "in place of Si"}, "segregation_energy_eV": {"from the interior of Si": -1.04, "from the interior of Er₃Si₅": -0.1}, "electron_barrier_shift_eV": -0.06}, "sites": [{"relaxed_in": "r2SCAN", "place": "the interior of Si", "sort": "in place of Si", "height_over_the_boundary_A": -15.6, "neighbours": "4 Si at 2.38 Å", "replaces_atom": 43, "counts_as_the_interface": false, "energy_eV": {"r2SCAN": 1.03, "HSE06": 1.36}, "raises_the_upper_ends_levels_against_the_lowers_by_eV": {"r2SCAN": -0.22}}, {"relaxed_in": "r2SCAN", "place": "the seventh atomic layer of Si", "sort": "in place of Si", "height_over_the_boundary_A": -8.7, "neighbours": "4 Si at 2.38 to 2.39 Å", "replaces_atom": 59, "counts_as_the_interface": false, "energy_eV": {"r2SCAN": 0.99}, "raises_the_upper_ends_levels_against_the_lowers_by_eV": {"r2SCAN": -0.17}}, {"relaxed_in": "r2SCAN", "place": "the third atomic layer of Si", "sort": "in place of Si", "height_over_the_boundary_A": -3.2, "neighbours": "4 Si at 2.39 to 2.41 Å", "replaces_atom": 88, "counts_as_the_interface": true, "energy_eV": {"r2SCAN": 0.78, "HSE06": 0.99}, "electron_barrier_shift_eV": {"r2SCAN": 0.2, "HSE06": 0.39}}, {"relaxed_in": "r2SCAN", "place": "the first atomic layer of Si", "sort": "in place of Si", "height_over_the_boundary_A": -0.7, "neighbours": "4 Si at 2.41 to 2.61 Å and 1 Er at 3.25 Å", "replaces_atom": 90, "counts_as_the_interface": true, "energy_eV": {"r2SCAN": 0.27}, "electron_barrier_shift_eV": {"r2SCAN": 0.21}}, {"relaxed_in": "r2SCAN", "place": "the first atomic layer of Er₃Si₅", "sort": "in place of Si", "height_over_the_boundary_A": 0.9, "neighbours": "3 Si at 2.36 to 2.58 Å and 2 Er at 2.77 to 2.98 Å", "replaces_atom": 102, "counts_as_the_interface": true, "energy_eV": {"r2SCAN": 0.21}, "electron_barrier_shift_eV": {"r2SCAN": -0.01}}, {"relaxed_in": "r2SCAN", "place": "the third atomic layer of Er₃Si₅", "sort": "in place of Si", "height_over_the_boundary_A": 2.1, "neighbours": "3 Si at 2.47 to 2.86 Å and 4 Er at 2.97 to 3.50 Å", "replaces_atom": 103, "counts_as_the_interface": true, "energy_eV": {"r2SCAN": 0.0, "HSE06": 0.0}, "electron_barrier_shift_eV": {"r2SCAN": -0.03, "HSE06": -0.06}}, {"relaxed_in": "r2SCAN", "place": "the third atomic layer of Er₃Si₅", "sort": "in place of Si", "height_over_the_boundary_A": 2.3, "neighbours": "3 Si at 2.43 to 2.64 Å and 5 Er at 2.97 to 3.26 Å", "replaces_atom": 105, "counts_as_the_interface": true, "energy_eV": {"r2SCAN": 0.23}, "electron_barrier_shift_eV": {"r2SCAN": -0.05}}, {"relaxed_in": "r2SCAN", "place": "the interface", "sort": "as an interstitial", "height_over_the_boundary_A": 2.6, "neighbours": "5 Si at 2.46 to 2.92 Å and 5 Er at 2.90 to 3.48 Å", "counts_as_the_interface": true, "energy_eV": {"r2SCAN": 0.0, "HSE06": 0.03}, "electron_barrier_shift_eV": {"r2SCAN": -0.06, "HSE06": -0.09}}, {"relaxed_in": "r2SCAN", "place": "the interior of Er₃Si₅", "sort": "in place of Si", "height_over_the_boundary_A": 7.1, "neighbours": "4 Si at 2.45 to 2.88 Å and 6 Er at 2.99 to 3.34 Å", "replaces_atom": 117, "counts_as_the_interface": false, "energy_eV": {"r2SCAN": 0.13}}, {"relaxed_in": "r2SCAN", "place": "the interior of Er₃Si₅", "sort": "in place of Si", "height_over_the_boundary_A": 7.2, "neighbours": "4 Si at 2.45 to 2.86 Å and 6 Er at 2.97 to 3.37 Å", "replaces_atom": 118, "counts_as_the_interface": false, "energy_eV": {"r2SCAN": 0.09, "HSE06": 0.18}}], "change_in_an_electrons_potential_energy": {"about": "In r²SCAN, with the dopant on that lowest site: the median over the other atoms in slices of 4 Å, against the deep atoms of Si.", "height_over_the_boundary_A": [-29, -26, -22, -18, -14, -10, -6, -2, 2, 6, 10, 14], "eV": [0.0, 0.0, 0.0, 0.0, 0.0, 0.0, 0.0, 0.0, 0.0, 0.0, 0.03, 0.03]}, "structures": {"about": "Cartesian positions in Å, both relaxed in r²SCAN. The doped one has the lowest site at the interface, and began from PET-MAD's relaxed structure. Atoms count from 1.", "cell": [[7.6993, 0.0, 0.0], [0.0, 7.6993, 0.0], [0.0, 0.0, 58.9271]], "boundary_z": 36.98, "held_atoms": [1, 2, 9, 10, 17, 18, 25, 26, 33, 34, 35, 36, 37, 38, 39, 40, 138, 139, 140, 141, 142, 143, 144, 145], "clean": ["Si 1.615 5.769 7.873", "Si 1.963 7.694 9.159", "Si 3.884 3.845 10.519", "Si 3.847 5.770 11.878", "Si 5.772 1.921 13.239", "Si 5.775 3.846 14.600", "Si 0.000 7.695 15.962", "Si 7.700 1.922 17.323", "Si 1.615 1.920 7.874", "Si 1.963 3.845 9.159", "Si 3.884 7.695 10.518", "Si 3.847 1.920 11.879", "Si 5.772 5.770 13.239", "Si 5.775 7.695 14.600", "Si 0.000 3.846 15.962", "Si 7.700 5.770 17.324", "Si 5.465 5.769 7.873", "Si 5.813 7.694 9.159", "Si 0.034 3.845 10.518", "Si 7.697 5.770 11.878", "Si 1.922 1.921 13.239", "Si 1.925 3.846 14.600", "Si 3.850 7.695 15.961", "Si 3.850 1.921 17.321", "Si 5.465 1.920 7.873", "Si 5.813 3.845 9.159", "Si 0.034 7.695 10.518", "Si 7.697 1.920 11.878", "Si 1.922 5.770 13.239", "Si 1.925 7.695 14.600", "Si 3.850 3.846 15.961", "Si 3.849 5.771 17.322", "H 0.142 5.769 7.671", "H 2.182 5.769 6.500", "H 2.180 1.920 6.500", "H 0.142 1.920 7.673", "H 3.991 5.769 7.671", "H 6.031 5.769 6.500", "H 3.992 1.920 7.669", "H 6.032 1.920 6.500", "Si 1.926 5.771 18.685", "Si 1.926 7.697 20.045", "Si 3.851 3.846 21.412", "Si 3.851 5.774 22.771", "Si 5.779 1.920 24.134", "Si 5.778 3.849 25.491", "Si 0.004 7.696 26.875", "Si 0.005 1.936 28.227", "Si 1.942 5.762 29.595", "Si 1.930 0.005 30.935", "Si 3.871 3.848 32.411", "Si 1.926 1.922 18.684", "Si 1.927 3.846 20.047", "Si 3.851 7.697 21.408", "Si 3.851 1.920 22.774", "Si 5.780 5.773 24.130", "Si 5.784 7.694 25.497", "Si 0.003 3.852 26.855", "Si 0.005 5.763 28.237", "Si 1.948 1.926 29.573", "Si 1.977 3.831 30.963", "Si 3.859 0.021 32.294", "Si 5.774 5.771 18.684", "Si 5.774 7.697 20.044", "Si 7.699 3.846 21.405", "Si 7.699 5.772 22.763", "Si 1.921 1.921 24.130", "Si 1.921 3.850 25.484", "Si 3.849 7.692 26.841", "Si 3.848 1.921 28.188", "Si 5.757 5.768 29.574", "Si 5.757 0.011 30.903", "Si 0.003 3.819 32.230", "Si 5.774 1.922 18.683", "Si 5.773 3.846 20.046", "Si 7.699 7.697 21.404", "Si 7.699 1.921 22.766", "Si 1.921 5.775 24.126", "Si 1.918 7.696 25.493", "Si 3.846 3.850 26.839", "Si 3.845 5.770 28.204", "Si 5.756 1.938 29.559", "Si 5.740 3.846 30.945", "Si 7.675 0.009 32.251", "Si 3.876 5.853 33.714", "Si 5.837 1.866 35.117", "Si 5.760 3.864 36.368", "Si 3.871 1.869 33.757", "Si 5.871 5.785 35.003", "Si 6.613 7.634 36.326", "Si 0.004 5.749 33.540", "Si 1.863 1.847 35.014", "Si 1.833 3.895 36.179", "Si 5.948 6.898 38.513", "Si 7.677 1.924 33.620", "Si 1.863 5.878 34.959", "Si 1.401 7.690 36.438", "Si 3.659 4.083 37.575", "Er 5.676 3.975 39.400", "Er 3.044 6.722 39.163", "Er 0.394 1.217 38.985", "Si 0.079 3.909 37.706", "Si 3.244 2.158 38.978", "Si 5.222 1.135 39.633", "Si 0.239 5.863 39.315", "Er 3.417 1.698 41.843", "Er 0.677 4.452 41.851", "Er 5.841 6.790 41.637", "Si 6.653 1.963 41.486", "Si 0.972 7.603 41.480", "Si 3.501 4.554 41.106", "Si 2.927 6.532 42.212", "Si 5.469 3.890 42.260", "Er 1.055 7.014 44.403", "Er 6.006 2.046 44.413", "Er 3.428 4.463 44.232", "Si 4.252 7.311 44.085", "Si 6.288 5.265 44.103", "Si 1.043 2.055 43.442", "Si 0.550 4.080 44.739", "Si 3.055 1.566 44.741", "Er 6.353 4.620 46.962", "Er 3.604 7.373 46.951", "Er 1.033 2.058 46.776", "Si 1.843 4.913 46.637", "Si 3.888 2.868 46.625", "Si 6.413 7.422 46.098", "Si 5.851 1.713 47.321", "Si 0.705 6.878 47.324", "Er 3.966 2.242 49.485", "Er 1.215 4.995 49.491", "Er 6.364 7.386 49.315", "Si 7.196 2.516 49.227", "Si 1.490 0.526 49.229", "Si 4.027 5.053 48.665", "Si 3.459 7.031 49.893", "Si 6.005 4.482 49.894", "Er 1.565 7.548 52.061", "Er 6.525 2.588 52.061", "Er 3.952 4.975 51.882", "Si 4.786 0.121 51.748", "Si 6.797 5.809 51.748", "Si 1.627 2.650 51.205", "Si 1.063 4.636 52.427", "Si 3.613 2.085 52.427"], "doped": ["Si 1.615 5.769 7.845", "Si 1.963 7.694 9.130", "Si 3.885 3.856 10.490", "Si 3.852 5.784 11.851", "Si 5.778 1.943 13.213", "Si 5.783 3.871 14.575", "Si 0.010 7.730 15.938", "Si 7.712 1.959 17.300", "Si 1.615 1.920 7.845", "Si 1.963 3.845 9.130", "Si 3.885 7.706 10.490", "Si 3.852 1.934 11.851", "Si 5.778 5.793 13.213", "Si 5.784 7.721 14.575", "Si 0.010 3.880 15.937", "Si 7.712 5.808 17.301", "Si 5.465 5.769 7.845", "Si 5.813 7.694 9.130", "Si 0.035 3.856 10.491", "Si 7.701 5.784 11.851", "Si 1.928 1.943 13.213", "Si 1.933 3.871 14.575", "Si 3.859 7.730 15.937", "Si 3.862 1.959 17.298", "Si 5.465 1.920 7.844", "Si 5.813 3.845 9.130", "Si 0.035 7.706 10.490", "Si 7.701 1.934 11.851", "Si 1.928 5.793 13.213", "Si 1.933 7.721 14.575", "Si 3.859 3.881 15.936", "Si 3.862 5.808 17.299", "H 0.142 5.769 7.642", "H 2.182 5.769 6.471", "H 2.180 1.920 6.471", "H 0.142 1.920 7.644", "H 3.991 5.769 7.643", "H 6.031 5.769 6.472", "H 3.992 1.920 7.640", "H 6.032 1.920 6.472", "Si 1.940 5.817 18.663", "Si 1.943 7.746 20.024", "Si 3.869 3.904 21.391", "Si 3.872 5.835 22.752", "Si 5.801 1.990 24.116", "Si 5.804 3.922 25.472", "Si 0.031 7.778 26.860", "Si 0.035 2.021 28.213", "Si 1.973 5.853 29.581", "Si 1.966 0.101 30.920", "Si 3.907 3.954 32.405", "Si 1.940 1.968 18.662", "Si 1.944 3.895 20.026", "Si 3.869 7.755 21.387", "Si 3.872 1.981 22.754", "Si 5.802 5.843 24.111", "Si 5.810 7.766 25.480", "Si 0.030 3.932 26.839", "Si 0.034 5.846 28.222", "Si 1.981 2.020 29.558", "Si 2.012 3.926 30.953", "Si 3.894 0.121 32.284", "Si 5.787 5.817 18.662", "Si 5.790 7.746 20.022", "Si 7.717 3.904 21.384", "Si 7.720 5.833 22.743", "Si 1.943 1.991 24.111", "Si 1.945 3.923 25.465", "Si 3.875 7.774 26.824", "Si 3.878 2.008 28.170", "Si 5.786 5.861 29.558", "Si 5.786 0.109 30.885", "Si 0.037 3.926 32.220", "Si 5.787 1.968 18.661", "Si 5.790 3.895 20.024", "Si 7.717 7.755 21.382", "Si 7.719 1.982 22.746", "Si 1.943 5.845 24.107", "Si 1.943 7.769 25.475", "Si 3.871 3.933 26.820", "Si 3.873 5.854 28.188", "Si 5.785 2.034 29.544", "Si 5.773 3.945 30.934", "Si 7.706 0.121 32.226", "Si 3.917 5.960 33.715", "Si 5.872 1.969 35.110", "Si 5.825 3.976 36.353", "Si 3.906 1.973 33.746", "Si 5.929 5.896 34.991", "Si 6.647 7.738 36.335", "Si 0.048 5.869 33.515", "Si 1.895 1.967 34.999", "Si 1.868 4.021 36.154", "Si 5.902 6.954 38.500", "Si 7.708 2.030 33.606", "Si 1.893 6.008 34.949", "Si 1.458 7.823 36.445", "Si 3.724 4.307 37.493", "Er 5.704 3.990 39.375", "Er 3.015 6.711 39.201", "Er 0.296 1.218 38.983", "Si 0.147 3.945 37.724", "Ga 3.031 2.506 39.037", "Si 5.155 1.170 39.657", "Si 0.209 5.913 39.345", "Er 3.363 1.610 41.845", "Er 0.649 4.388 41.834", "Er 5.792 6.727 41.613", "Si 6.626 1.905 41.484", "Si 0.926 7.534 41.442", "Si 3.486 4.467 41.073", "Si 2.869 6.448 42.188", "Si 5.441 3.827 42.246", "Er 1.013 6.962 44.379", "Er 5.973 1.992 44.395", "Er 3.388 4.394 44.212", "Si 4.215 7.240 44.066", "Si 6.246 5.205 44.078", "Si 1.045 2.036 43.492", "Si 0.509 4.042 44.732", "Si 3.041 1.502 44.750", "Er 6.330 4.584 46.952", "Er 3.581 7.328 46.946", "Er 1.010 2.017 46.762", "Si 1.812 4.871 46.622", "Si 3.861 2.823 46.619", "Si 6.390 7.387 46.100", "Si 5.829 1.680 47.311", "Si 0.685 6.843 47.311", "Er 3.958 2.225 49.483", "Er 1.206 4.976 49.483", "Er 6.351 7.363 49.309", "Si 7.168 2.496 49.212", "Si 1.479 0.494 49.216", "Si 4.023 5.037 48.682", "Si 3.451 7.020 49.893", "Si 6.002 4.469 49.893", "Er 1.565 7.548 52.061", "Er 6.525 2.588 52.061", "Er 3.952 4.975 51.882", "Si 4.786 0.121 51.748", "Si 6.797 5.809 51.748", "Si 1.627 2.650 51.205", "Si 1.063 4.636 52.427", "Si 3.613 2.085 52.427"]}, "notes_on_the_results": {"warnings": ["On some of the other sites r²SCAN's Fermi level reaches a band edge, which limits their shifts."]}, "run_times": ["r²SCAN relaxation in our DFT code, 28 runs (145 to 146 atoms): 137 to 322 s each on 16 vCPUs (AMD EPYC).", "search of the dopant's sites with the learned potential PET-MAD (145 atoms): 573 s on 16 vCPUs (AMD EPYC).", "r²SCAN single point in our DFT code, 21 runs (2 to 146 atoms): 3 to 576 s each on 16 vCPUs (AMD EPYC, Intel Xeon).", "HSE06 single point in our DFT code, 6 runs (145 to 146 atoms): 1,518 to 5,384 s each on 60 vCPUs (AMD EPYC, Intel Xeon).", "HSE06 single point in our DFT code (2 atoms): 7 s on 16 vCPUs (AMD EPYC).", "r²SCAN relaxation in our DFT code, 4 runs (580 atoms): 565 to 1,106 s each on 60 vCPUs (AMD EPYC, Intel Xeon).", "r²SCAN single point in our DFT code, 4 runs (580 atoms): 306 to 981 s each on 32 vCPUs (AMD EPYC).", "r²SCAN band edges of a bulk crystal in our DFT code, 2 runs (2 atoms): 5 s each on 16 vCPUs (AMD EPYC).", "HSE06 band edges of a bulk crystal in our DFT code (2 atoms): 7 s on 16 vCPUs (AMD EPYC)."]}